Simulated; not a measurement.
{"formula": "HfVO4", "space_group": "C2/m", "property": "band gap and magnetic moments under pressure", "method": {"name": "r²SCAN+U (U = 1 eV on V), from cells of slightly less and more volume with the shape and atoms relaxed, at 0 K", "program": "dft", "known_error": "In our tests of r²SCAN on nine mostly stiff crystals without moments, the gap's dE/d ln V was on average 1.0 eV from the measured one and its dE/dP 7 meV per GPa, though a soft crystal's error per GPa can be many times that, and those tests say nothing of a magnet's slopes."}, "notes": ["The slopes leave out spin–orbit coupling, which can change them.", "The remaining notes are on the crystal's structure and ground state.", "r²SCAN+U can choose the wrong magnetic order, or give one to a crystal that really has none.", "A U can give moments to a compound with one d electron that really has none, as it does the metal SrVO₃, and VO₂, whose ions really pair."], "caution": "Some of these results are doubtful; see the notes after them.", "values": {"gap_slope_with_pressure_meV_per_GPa": -14.1, "gap_slope_with_log_volume_eV": 2.07, "least_direct_gap_slope_with_log_volume_eV": null, "log_moment_slope_with_log_volume": 0.42, "hydrostatic_bulk_modulus_GPa": 147}, "structure": {"cell": {"a": 12.716, "b": 3.86, "c": 6.651, "beta": 107.37}, "sites": [["Hf", "4i", 0.105, 0, 0.2097], ["V", "4i", 0.1952, 0, 0.7931], ["O", "4i", 0.0605, 0, 0.8788], ["O", "4i", 0.1287, 0, 0.5346], ["O", "4i", 0.265, 0, 0.1409], ["O", "4i", 0.3465, 0, 0.7681]], "relaxed_in": "r²SCAN+U (U = 1 eV on V)", "starting_structure": "a calculated one from the Alexandria database"}, "ground_state": {"method": "r²SCAN+U", "program": "dft", "energy_above_hull_meV_per_atom": 48, "band_gap_eV": 1.43, "band_gap_with_spin_orbit_eV": 1.43, "magnetic_order": "ferromagnetic", "kind_of_order_is_decided_in_this_method": false}, "notes_on_the_results": {"notes": ["With 2% less and more volume (steps of 0.02 in ln V), and the shape and atoms relaxed, in the same magnetic order, the pressure changes by +2.91 and −2.96 GPa, which is a bulk modulus of 147 GPa. Each 1% of volume changes a by 0.25%, b by 0.42% and c by 0.19%, and the angles too.", "The r²SCAN+U gap changes by −38 meV when squeezed and by +45 meV when stretched, so dE/d ln V is 2.07 eV and dE/dP is −14.1 meV per GPa.", "The least direct gap changes by −50 meV when squeezed and by +40 meV when stretched. Those make no single slope. The squeezed side alone gives a dE/d ln V of 2.48 eV and the stretched side 2.02, and neither counts as a result.", "The integral of the spin density's size, which is 0.21 μB per atom, changes by −0.75% when squeezed and by +0.92% when stretched, so d ln m/d ln V is 0.42. The net moment doesn't change.", "The remaining notes are on the crystal's structure and ground state.", "The magnetic order is undecided, since the lowest states are too close to rank with confidence.", "The gap depends on the order: in r²SCAN+U and on the same k-points, another state, with opposed spins and no net moment, has a gap that is 0.19 eV wider."]}, "run_times": {"this_property": ["r²SCAN+U relaxation in a fixed cell, 9 runs (12 atoms, 240 k-points, spin-polarised): from 13 s (2 steps) to 49 s (7 steps) on 16 vCPUs (AMD EPYC), summing to 4.6 min.", "r²SCAN+U single point with band energies, 3 runs (12 atoms, 240 k-points, bands at 80 k-points, spin-polarised): 17 to 23 s each on 16 vCPUs (AMD EPYC), summing to 58 s.", "Together these used 90 vCPU-minutes."]}}